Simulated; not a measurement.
{"formula": "AgV4Te8", "space_group": "F-43m", "property": "orbital make-up of the electronic states", "method": {"name": "r²SCAN+rVV10, with Löwdin's projections of the states", "program": "our DFT code", "known_error": "In our tests on 61 crystals, our DFT code and VASP agreed within 0.05 eV on a centre and 1 point on a share nine times in ten, but another choice of orbitals often changes a share by 10 to 60% of itself, and typically moves a centre by 0.1 eV, or by 0.3 for an early metal's d and 0.7 for a metal's p."}, "notes": ["Our DFT code projects the states on free atoms' orbitals, made orthogonal by Löwdin's method, and our own script averages over energy, so counts and shares are approximate.", "A shell's centre is the mean energy of the middle 80% of its filled states, over all its element's atoms, and its marks are the means around their 10% and 90% points. Its count includes its share of the bonds, so a formally empty shell has one too.", "Energies are from the Fermi level, and states are counted down to −12 eV, or −17 for V 3d, Te 5s and Te 5p. A shell may have gaps between its marks, so its centre is a mean and needn't be a level. Weight in a distant band can pull a mark far out, and the centre too.", "Densities of states are of both spins, and are converged to about 5%, except beside narrow peaks and in dips. Those at the Fermi level are averaged over about 0.1 eV, so beside a steep edge they take in its tail.", "The rest of the states lies in shells that aren't named, such as most elements' outer s, or in no orbital, as between the atoms. Most metals' empty p shells aren't projected on, so their neighbours' counts and shares take in part of that weight.", "These states are calculated without spin–orbit coupling, which would split Te 5p.", "The remaining notes are on the crystal's structure and ground state.", "r²SCAN+rVV10 can give a metal moments that are too large, or that the real one lacks, and can choose the wrong order."], "caution": "The crystal's structure or ground state is in some doubt; see the notes after the results.", "structure": {"cell": {"a": 11.064}, "sites": [["Ag", "4a", 0, 0, 0], ["V", "16e", 0.3912, 0.3912, 0.3912], ["Te", "16e", 0.1397, 0.1397, 0.1397], ["Te", "16e", 0.6305, 0.6305, 0.6305]], "relaxed_in": "r²SCAN+rVV10", "starting_structure": "a calculated one from the Alexandria database"}, "values": {"filled_shells": {"Ag 4d": {"electrons_per_atom": 9.8, "centre_eV": -4.52, "lower_mark_eV": -5.3, "upper_mark_eV": -2.8}, "V 3d": {"electrons_per_atom": 3.8, "centre_eV": -1.65, "lower_mark_eV": -4.0, "upper_mark_eV": -0.5}, "Te 5s": {"electrons_per_atom": 1.8, "centre_eV": -11.15, "lower_mark_eV": -12.1, "upper_mark_eV": -8.3}, "Te 5p": {"electrons_per_atom": 4.4, "centre_eV": -2.78, "lower_mark_eV": -4.9, "upper_mark_eV": -0.9}}, "states_at_the_fermi_level_per_eV_per_atom": 0.24, "mean_states_per_eV_per_atom_in_ranges_from_the_fermi_level": {"−1.5 to 0 eV": 0.79, "−0.3 to 0 eV": 0.57, "0 to 0.3 eV": 0.18, "0 to 1.5 eV": 0.54}, "shares_at_the_fermi_level_percent": {"Te 5p": 66, "V 3d": 24, "Ag 4d": 5, "Te 5s": 1, "the rest": 5}, "states_at_the_fermi_level_per_eV_per_atom_of_its_element": {"Ag 4d": 0.15, "V 3d": 0.19, "Te 5s": 0.002, "Te 5p": 0.26}}, "ground_state": {"method": "r²SCAN+rVV10", "program": "our DFT code", "energy_above_hull_meV_per_atom": 71, "magnetic_order": "ferromagnetic"}, "notes_on_the_results": {"notes": ["Within 1.5 eV of the Fermi level the density of states, per eV and atom and averaged over about 0.1 eV, is highest (1.36) at −0.85 eV. Within 1.5 eV of the Fermi level it is lowest (0.13) at +0.85 eV.", "The remaining notes are on the crystal's structure and ground state.", "The V ions lie on a symmetry axis and, by a rough count from the net moment, may have their d level partly filled, and no run started from a Jahn–Teller distortion that alternates from ion to ion. So r²SCAN+rVV10 could have missed a gap that needs such a distortion, or an order of the orbitals or charges."]}, "run_times": {"this_property": ["Our DFT code, r²SCAN+rVV10 single point with density of states (13 atoms, 6×6×6 k-mesh, 11×11×11 k-mesh for the density of states, spin-polarised): 56 s on 16 vCPUs (AMD EPYC)."]}}